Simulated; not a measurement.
{"formula": "KDyGe2O6", "space_group": "C2/c", "property": "effective masses", "method": {"name": "r²SCAN without spin–orbit coupling or phonons, as the bare bands' conductivity masses, averaged over each edge's carriers at 300 K", "program": "Our DFT code and BoltzTraP2 26.3.1"}, "notes": ["A carrier's mass is the harmonic mean over directions.", "The distance to the next band is the least at one k-point, among the states within 0.1 eV of the edge.", "Real 4f levels, which are left out, can lie within the gap, and then take the place of a band edge.", "The remaining notes are on the crystal's structure and ground state.", "Dy is calculated as trivalent, with its 4f electrons held in the core, so their moment and levels are left out. Its PAW file is pslibrary's, regenerated with an added f projector that was set by agreement with VASP.", "The gap in r²SCAN is usually too narrow, but the 4f levels that are left out, above all Pr's and Tb's, can really lie inside a wide gap, and make the real one narrower still."], "caution": "Some of these results are doubtful; see the notes after them.", "values": {"electron_mass_mₑ": 0.47, "electron_masses_by_direction_mₑ": {"at 5° from the normal to the ab plane": 0.39, "at 5° from a": 0.49, "along b": 0.55}, "electron_density_of_states_mass_mₑ": 0.47, "effective_density_of_conduction_states_at_300_K_per_cm3": 8e+18, "conduction_bottom_at": "Γ", "distance_to_the_next_conduction_band_eV": 1.56, "hole_mass_mₑ": 5.1, "hole_masses_by_direction_mₑ": {"at 6° from [10−1]": 3.7, "along b": 4.6, "at 28° from [101]": 10}, "hole_density_of_states_mass_mₑ": 5.1, "effective_density_of_valence_states_at_300_K_per_cm3": 2.9e+20, "valence_top_at": "Γ", "distance_to_the_next_valence_band_eV": 0.03}, "structure": {"cell": {"a": 10.556, "b": 9.882, "c": 5.676, "beta": 103.88}, "sites": [["K", "4e", 0, 0.1806, 0.25], ["Dy", "4e", 0, 0.6094, 0.25], ["Ge", "8f", 0.2169, 0.0863, 0.7823], ["O", "8f", 0.1134, 0.4284, 0.1371], ["O", "8f", 0.1531, 0.0159, 0.0197], ["O", "8f", 0.1486, 0.2436, 0.7149]], "relaxed_in": "r²SCAN", "starting_structure": "a calculated one from the Open Quantum Materials Database"}, "ground_state": {"method": "r²SCAN", "program": "our DFT code", "energy_above_hull_meV_per_atom": 0, "magnetic_order_without_4f_moments": "none"}, "notes_on_the_results": {"on_the_method": {"known_error": "We have no test on bands as narrow as its holes', whose masses depend strongly on the functional, and whose real carriers often hop as small polarons."}}, "run_times": {"this_property": ["Our DFT code, r²SCAN single point with band energies, 5 runs (20 atoms, 36 k-points): from 9 s (bands at 60 k-points) to 40 s (bands at 320 k-points) on 16 vCPUs (Intel Xeon), summing to 1.7 min.", "BoltzTraP2, band interpolation and Boltzmann transport (20 atoms, 7 bands, 536 irreducible k-points): 7 s on 4 vCPUs (Intel Xeon).", "Together these used 27 vCPU-minutes."]}}